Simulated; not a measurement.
{"formula": "Mg7NiO8", "space_group": "P4/mmm", "property": "barrier to an ion's migration", "of": {"ion": "Mg", "charge": 2, "mechanism": "vacancy", "path": "the easiest that leads in all three directions"}, "method": {"name": "r²SCAN+U (U = 2.4 eV on Ni) in a supercell, on paths from nudged elastic bands in the learned potential PET-OMat", "program": "The DFT code, with UPET 0.3.1 and ASE 3.30 for the paths", "known_error": ""}, "notes": ["The barrier is the least energy, above the lowest form of one isolated vacancy, at which the hops that were found join into one network in three directions. The energy to make the vacancy, its binding to other defects, and zero-point motion are left out.", "The supercell has 64 atoms and repeats every 8.4 Å, with the crystal's lattice held. The vacancy is made by removing Mg²⁺, against a uniform background charge, so no polaron goes with it.", "The potential's own figures come from structures that the learned potential PET-OMat relaxed and DFT didn't. The potential was trained on PBE, and has no notion of charge.", "The limiting hop is that of DFT's path, and needn't be the one that sets the potential's own barrier.", "Within one search, any second potential only recalculates the energies, with no atom moved, and its figures aren't given here.", "An element's sites are numbered in the order in which the structure lists them.", "The search follows a limited number of forms and hops, and can miss a lower path.", "Fixed settings of the search for hops, unless a run says otherwise: BFGS relaxes the defect's forms to 0.015 eV/Å or for 150 steps, whichever comes first. Each hop is first relaxed halfway along, in up to 5 of the roomiest ways past the atoms in between. Only hops that may bear on a barrier, and a few more, get a band, by one of those ways. Another way gets one only if its middle lies below that band's top, so a lower way can be missed. A band starts with 5 to 9 images between its ends, and has springs of 1 eV/Å² and the improved tangent. FIRE moves it to 0.3 eV/Å or for 25 steps, and then, with its top image climbing and looser limits for the others, to 0.04 eV/Å or for 80 steps. A band that passes a resting place is split there. A top image that hasn't settled is then moved on its own, by BFGS. A hop is given up if its ends relax to other places, if over 0.12 eV/Å is left on its top image, or if an atom jumps over 2.2 Å between images. In a larger cell BFGS relaxes each form and saddle to 0.01 eV/Å or for 110 steps, with a saddle kept from moving along its unstable mode, or along its band if none is found. It counts as lost there if its fastest atom's distance to one of its 4 nearest neighbours changes by over 0.3 Å. Any band still running 120 minutes into the search is stopped, and so is any relaxation at 180 minutes.", "Fixed settings of the denser bands in PET-OMat: up to 12 hops that still have no saddle, and may decide the easiest path or the barrier that was asked for, get such bands from two starts, and keep the lower. Those have 7 to 35 images between their ends, whatever number the run has set, and springs of 5 eV/Å². FIRE moves them whole for up to 250 steps, and only then do their top images climb, by BFGS. They are given up 220 minutes into the search, and in this potential the search's other two limits on time are 180 minutes longer than usual.", "Fixed settings of DFT's correction of a hop: it takes up to 10 quasi-Newton steps, which start from the potential's force constants and move no atom over 0.2 Å. They end once the next is predicted to change the energy by under 0.02 eV, or 0.06 after the last that is allowed, and that change is added. A saddle whose first forces reach 0.15 eV/Å (rms) is also tested by a step off it, if any step is left.", "The remaining notes are on the crystal's structure and ground state.", "In our tests on oxides of divalent Mn or Ni, the gap in r²SCAN with a U was mostly too narrow, by up to 1.8 eV.", "r²SCAN+U can choose the wrong magnetic order, or give one to a crystal that really has none."], "values": {"barrier_in_all_three_directions_eV": 2.25, "hops_calculated_in_DFT": [{"between": "Mg4 and Mg2", "length_Å": 2.96, "direction": "along ⟨201⟩", "saddle_above_the_lowest_form_eV": 2.15}, {"between": "Mg3 and Mg4", "length_Å": 2.98, "direction": "along ⟨201⟩", "saddle_above_the_lowest_form_eV": 2.25}, {"between": "Mg1 and Mg4", "length_Å": 2.98, "direction": "along ⟨201⟩", "saddle_above_the_lowest_form_eV": 2.3}], "energy_above_the_lowest_form_eV": {"Mg3": 0.0, "Mg1": 0.12, "Mg4": 0.14, "Mg2": 0.17}, "neighbours_of_the_moving_ion": {"at_the_limiting_saddle": "2 O at 1.80 Å, 4 more O at 2.50 to 2.56 Å and 4 Mg at 2.65 Å", "nearest_other_atom_there": "Mg at 3.34 Å", "nearest_O_there_had_they_not_moved": "1.48 Å", "nearest_O_when_it_is_on_its_lattice_site": "6 at 2.10 Å"}, "by_the_learned_potential_alone": {"barrier_in_all_three_directions_without_size_correction_eV": null, "energies_along_the_limiting_hop_without_size_correction_eV": [0.0, 0.53, 1.51, 2.08, 1.6, 0.77, 0.31], "limiting_hop_bows_by_Å": 0.0}}, "structure": {"cell": {"a": 4.203, "c": 8.399}, "sites": [["Mg", "1a", 0, 0, 0], ["Mg", "1b", 0, 0, 0.5], ["Mg", "1c", 0.5, 0.5, 0], ["Mg", "4i", 0, 0.5, 0.2513], ["Ni", "1d", 0.5, 0.5, 0.5], ["O", "2e", 0, 0.5, 0.5], ["O", "2f", 0, 0.5, 0], ["O", "2g", 0, 0, 0.2508], ["O", "2h", 0.5, 0.5, 0.2491]], "relaxed_in": "r²SCAN+U (U = 2.4 eV on Ni)", "starting_structure": "a calculated one, made by putting other elements into a structure from the Materials Project or the Crystallography Open Database and relaxing it with the learned potential PET-OMat"}, "ground_state": {"method": "r²SCAN+U", "program": "dft", "energy_above_hull_meV_per_atom": 1, "magnetic_order": "antiferromagnetic"}, "notes_on_the_results": {"notes": ["As the potential relaxes it in this supercell, without DFT, the vacancy is lowest at Mg3. It is 0.25 eV higher at Mg2, 0.31 eV higher at Mg4 and 0.45 eV higher at Mg1.", "The barrier isn't corrected for the strain between the defect and its periodic copies, which is often worth 0.1 eV. The potential's correction, from a cell of 320 atoms (15.7 Å), wasn't applied, since the potential misses r²SCAN+U's energy for a form or saddle here by over 0.2 eV. With the larger cell's energies, the potential's own barrier would go from 2.25 to 2.08 eV. No elastic band was run there, and its forms and saddles were only relaxed again, so one of them may have turned into another. By a sum over point charges, the charge's interaction with its copies makes the barrier too high by about 0.8 eV divided by the static permittivity, which wasn't calculated.", "The supercell's net moment is 0.0 μB with the vacancy at rest, and 0.0 at the saddle. Each was started from one pattern of spins, and other states of the spins or orbitals, which weren't searched, could shift the barrier.", "On the potential's vacancy and saddle, r²SCAN+U found forces of 0.29 eV/Å (rms). Relaxing them in r²SCAN+U moved atoms by up to 0.06 Å. That took 1 step for the vacancy and 1 step for the saddle.", "Of 13 candidate hops, the potential has a finished band for 5. The search dropped 8 of the 13 beforehand, for lying over about 5 eV halfway or for sliding to another resting place. With no correction for the cell's size, it has the limiting hop's top at 2.08 eV. The lowest hops that this calculation left to the potential are one from Mg3 to Mg1, of 2.97 Å along ⟨110⟩, with its top at 2.35 eV; one from Mg4 to Mg4, of 2.97 Å along ⟨110⟩, at 2.35 eV.", "The easiest path, which crosses the crystal in the ab plane, takes 2.15 eV, by a calculation that rests partly on structures which only the potential relaxed.", "The potential's own barrier has no value, since the vacancy's forms shift against each other by 0.17 eV between supercells of 64 and 320 atoms. Taken as they stand, its energies give 2.25 eV in this supercell. PET-OMat learned the oxides and fluorides of Ni with a Hubbard U. PET-OMat takes no spins as input, and learned mostly from parallel ones."]}, "run_times": {"this_property": ["The learned potential PET-OMat, relaxations and nudged elastic bands for a vacancy's hops, then single points of the smaller cell in MACE-MPA-0 (63 atoms, at least 5 paths, minima and saddles relaxed again with 319 atoms): 3.8 min on 16 vCPUs (AMD EPYC).", "The learned potential PET-OMat, finite-difference Hessian to precondition DFT's steps, 7 runs (63 atoms): 33 to 42 s each on 4 vCPUs (AMD EPYC), summing to 4.5 min.", "r²SCAN+U single point, 18 runs (63 atoms, 1 k-point, spin-polarised, charged cell): 16 to 27 s each on 4 vCPUs (AMD EPYC), summing to 6.3 min.", "Together these used 1.7 vCPU-hours."]}}